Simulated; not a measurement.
{"formula": "Cs2TiSe4", "space_group": "C2/m", "property": "spin–orbit splittings at the band edges", "method": {"name": "r²SCAN with spin–orbit coupling", "program": "dft", "known_error": "In our tests on 11 semiconductors with no atom heavier than tellurium, r²SCAN's split-off energies were typically 5% under the measured ones (in Carrier and Wei, arXiv:cond-mat/0403409), while its gaps are usually too narrow, and its spin splittings have had only one test against measurement (Sakano et al., arXiv:1205.3005)."}, "notes": ["The bands, and so the gap, were made self-consistent with spin–orbit coupling, with no atom moved.", "The crystal has an inversion, which with time reversal keeps every level twofold, so no band's spins are split.", "Coordinates of k are in the reciprocal axes of the conventional cell.", "The remaining notes are on the crystal's structure and ground state.", "The gap in r²SCAN+rVV10 is typically 20 to 30% too narrow, by our tests."], "values": {"r²SCAN_gap_without_the_coupling_eV": 1.84, "r²SCAN_gap_with_the_coupling_eV": 1.82, "valence_top_at": "zone-boundary point k = (1, 0, 0)", "conduction_bottom_at": "near k = (0, 0.44, 0.5)", "valence_spin_splitting_meV": 0, "valence_spin_splitting_coefficient_α_eV_Å": 0, "conduction_spin_splitting_meV": 0, "conduction_spin_splitting_coefficient_α_eV_Å": 0}, "structure": {"cell": {"a": 15.093, "b": 7.721, "c": 10.198, "beta": 121.68}, "sites": [["Cs", "4i", 0.0889, 0, 0.347], ["Cs", "4i", 0.341, 0, 0.2196], ["Ti", "4i", 0.3536, 0, 0.8111], ["Se", "4i", 0.1852, 0, 0.7594], ["Se", "4i", 0.3738, 0, 0.5995], ["Se", "8j", 0.0861, 0.2415, 0.0231]], "relaxed_in": "r²SCAN+rVV10", "starting_structure": "a calculated one from the Open Quantum Materials Database"}, "ground_state": {"method": "r²SCAN+rVV10", "program": "dft", "energy_above_hull_meV_per_atom": 39, "magnetic_order": "none"}, "notes_on_the_results": {"notes": ["Without the coupling, neither edge is a threefold level that lies clear of the other bands, so no split-off energy is given."]}, "run_times": {"this_property": ["r²SCAN single point (14 atoms, 24 k-points): 14 s on 4 vCPUs (Intel Xeon).", "r²SCAN single point (14 atoms, 96 k-points): 10 s on 16 vCPUs (Intel Xeon).", "r²SCAN single point with band energies, 2 runs (14 atoms, 24 k-points): 13 s (bands at 32 k-points) and 19 s (bands at 61 k-points) on 16 vCPUs (Intel Xeon).", "r²SCAN single point with band energies (14 atoms, 24 k-points, bands at 10 k-points): 25 s on 4 vCPUs (Intel Xeon).", "r²SCAN+SOC single point with band energies (14 atoms, 24 k-points, with a search for the band edges over many further k-points): 19 s on 16 vCPUs (AMD EPYC).", "Together these used 19 vCPU-minutes."]}}